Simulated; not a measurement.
{"formula": "Rh2HfIn", "space_group": "P4/mmm", "property": "electric field gradients and quadrupole couplings", "method": {"name": "r²SCAN", "program": "dft", "known_error": "In our tests on 74 crystals, 83 quadrupole couplings of various elements lay typically 10% from the measured ones, and within 25% four times in five, though small ones can be far off."}, "notes": ["The gradients are for atoms at rest. Vzz is the tensor's principal value of largest size. A coupling is the size of eQVzz/h, for the isotope's tabulated quadrupole moment Q (Stone, IAEA, INDC(NDS)-0833, 2021).", "Spin–orbit coupling is left out, which can move the gradients at and beside Hf and In. In our tests it moved some heavy elements' by next to nothing, and Bi's in Bi₂Se₃ by over half."], "caution": "Some of these results are doubtful; see the notes after them.", "structure": {"cell": {"a": 3.306, "c": 6.162}, "sites": [["Rh", "2g", 0, 0, 0.2441], ["Hf", "1c", 0.5, 0.5, 0], ["In", "1d", 0.5, 0.5, 0.5]], "relaxed_in": "r²SCAN", "starting_structure": "a calculated one from the Open Quantum Materials Database"}, "values": {"sites": {"Rh": {"Vzz_1e21_V_per_m2": -2.72, "asymmetry": 0.0}, "Hf": {"Vzz_1e21_V_per_m2": 6.15, "asymmetry": 0.0, "isotope": "177Hf", "quadrupole_coupling_size_MHz": 501, "highest_NQR_line_MHz": 107}, "In": {"Vzz_1e21_V_per_m2": -4.44, "asymmetry": 0.0, "Vzz_axis": "along c (towards a neighbouring Hf)", "isotope": "115In", "quadrupole_coupling_size_MHz": 82.9, "highest_NQR_line_MHz": 13.8}}}, "ground_state": {"method": "r²SCAN", "program": "dft", "energy_above_hull_meV_per_atom": 50, "magnetic_order": "none"}, "notes_on_the_results": {"notes": ["By Löwdin's projections, In's p orbital along the axis of Vzz holds 0.83 electrons, and the two across it 0.72 each on average. These counts move charge from anions to cations, so they compare only between sites with like neighbours, and to about 0.03 electron. In our tests an imbalance of under 0.2 electron followed the gradient poorly.", "At Rh and Hf, a coarser mesh of k-points may change the gradient by up to a quarter, or by 0.04 × 10²¹ V/m² where it is small.", "The remaining notes are on the crystal's structure and ground state.", "The crystal lies 50 meV per atom above another structure of this formula, one from OQMD in space group I4/mmm."]}, "run_times": {"this_property": ["r²SCAN single point with electric field gradients (4 atoms, 14,976 k-points): 19 s on 16 vCPUs (AMD EPYC).", "r²SCAN single point with electric field gradients (4 atoms, 5,832 k-points): 19 s on 4 vCPUs (AMD EPYC).", "r²SCAN single point (4 atoms, 3,150 k-points): 58 s on 4 vCPUs (Intel Xeon).", "Together these used 10 vCPU-minutes."]}}